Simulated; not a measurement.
{"formula": "AlTiW2O8", "space_group": "P-1", "property": "band gap and magnetic moments under pressure", "method": {"name": "r²SCAN+U (U = 1.4 eV on Ti and 3 eV on W), from cells of slightly less and more volume with the shape and atoms relaxed, at 0 K", "program": "dft", "known_error": "In our tests of r²SCAN on nine mostly stiff crystals without moments, the gap's dE/d ln V was on average 1.0 eV from the measured one and its dE/dP 7 meV per GPa, though a soft crystal's error per GPa can be many times that, and those tests say nothing of a magnet's slopes."}, "notes": ["The slopes leave out spin–orbit coupling, which can change them.", "The remaining notes are on the crystal's structure and ground state.", "The gap in r²SCAN+U may be too narrow, but a U on Mo or W can also open a gap in a crystal that is really a metal.", "The magnetic orders were compared without spin–orbit coupling, which is strong on W, and can change which is lowest.", "r²SCAN+U can choose the wrong magnetic order, or give one to a crystal that really has none.", "With a U, an order of the d orbitals can distort a crystal far more than it really does."], "caution": "The crystal's structure or ground state is in some doubt; see the notes after the results.", "values": {"gap_slope_with_pressure_meV_per_GPa": -14.6, "gap_slope_with_log_volume_eV": 3.37, "least_direct_gap_slope_with_log_volume_eV": 2.18, "log_moment_slope_with_log_volume": 0.47, "hydrostatic_bulk_modulus_GPa": 231}, "structure": {"cell": {"a": 5.014, "b": 5.496, "c": 9.139, "alpha": 89.46, "beta": 89.07, "gamma": 89.05}, "sites": [["Al", "2i", 0.2453, 0.3441, 0.2504], ["Ti", "2i", 0.2491, 0.3521, 0.74], ["W", "2i", 0.2539, 0.8346, 0.001], ["W", "2i", 0.2566, 0.8469, 0.4975], ["O", "2i", 0.0774, 0.6299, 0.6449], ["O", "2i", 0.0858, 0.6076, 0.1357], ["O", "2i", 0.0949, 0.1178, 0.1112], ["O", "2i", 0.0982, 0.1288, 0.6212], ["O", "2i", 0.399, 0.1216, 0.3777], ["O", "2i", 0.4153, 0.6022, 0.3598], ["O", "2i", 0.4176, 0.1331, 0.8838], ["O", "2i", 0.4275, 0.643, 0.8646]], "relaxed_in": "r²SCAN+U (U = 1.4 eV on Ti and 3 eV on W)", "starting_structure": "a calculated one from the Materials Project"}, "ground_state": {"method": "r²SCAN+U", "program": "dft", "energy_above_hull_meV_per_atom": 45, "band_gap_eV": 1.44, "band_gap_with_spin_orbit_eV": 1.39, "magnetic_order": "antiferromagnetic"}, "notes_on_the_results": {"notes": ["With 2% less and more volume (steps of 0.02 in ln V), and the shape and atoms relaxed, in the same magnetic order, the pressure changes by +4.81 and −4.43 GPa, which is a bulk modulus of 231 GPa. Each 1% of volume changes a by 0.30%, b by 0.32% and c by 0.38%, and the angles too.", "The r²SCAN+U gap changes by −65 meV when squeezed and by +70 meV when stretched, so dE/d ln V is 3.37 eV and dE/dP is −14.6 meV per GPa.", "The least direct gap changes by −42 meV when squeezed and by +45 meV when stretched, so its dE/d ln V is 2.18 eV and its dE/dP is −9.5 meV per GPa.", "The integral of the spin density's size, which is 0.24 μB per atom, changes by −0.98% when squeezed and by +0.91% when stretched, so d ln m/d ln V is 0.47.", "The remaining notes are on the crystal's structure and ground state.", "The crystal's relaxation began in space group P2/c with 24 atoms in the primitive cell, and didn't keep that symmetry.", "Against the structure on which the magnetic orders were first compared, the lowest one's relaxation strains the crystal by up to 1.1% and shifts atoms by up to 0.10 Å.", "A U works against bonds between atoms of Mo or W, and favours moments in their place. In this crystal, atoms of Mo or W have moments, and their polyhedra share edges or faces. Not all such neighbours really bond. But if these do, their moments, their couplings and the gap may be false, and a form with shorter bonds may be more stable. An oxide may also seem much more stable than it is: of 36 with such moments, the U lowered the energy above the hull in 28, and by over 100 meV per atom in 11."]}, "run_times": {"this_property": ["r²SCAN+U relaxation in a fixed cell, 9 runs (24 atoms, 150 k-points, spin-polarised): from 64 s (1 step) to 4.7 min (9 steps) on 16 vCPUs (AMD EPYC), summing to 32 min.", "r²SCAN+U single point with band energies, 3 runs (24 atoms, 150 k-points, bands at 60 k-points, spin-polarised): 40 to 73 s each on 16 vCPUs (AMD EPYC), summing to 2.9 min.", "Together these used 9.3 vCPU-hours."]}}